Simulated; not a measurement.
{"formula": "Ba6Au2Zn", "space_group": "Fmmm", "property": "orbital make-up of the electronic states", "method": {"name": "r²SCAN+rVV10, with Löwdin's projections of the states", "program": "our DFT code", "known_error": "In our tests on 61 crystals, our DFT code and VASP agreed within 0.05 eV on a centre and 1 point on a share nine times in ten, but another choice of orbitals often changes a share by 10 to 60% of itself, and typically moves a centre by 0.1 eV, or by 0.3 for an early metal's d and 0.7 for a metal's p."}, "notes": ["Our DFT code projects the states on free atoms' orbitals, made orthogonal by Löwdin's method, and our own script averages over energy, so counts and shares are approximate.", "A shell's centre is the mean energy of the middle 80% of its filled states, over all its element's atoms, and its marks are the means around their 10% and 90% points. Its count includes its share of the bonds, so a formally empty shell has one too.", "In our tests against measurement (in arXiv:1505.05245 and arXiv:2007.11150), r²SCAN put the d states of Zn and Cd 1.6 to 3.2 eV too high.", "Energies are from the Fermi level, and states are counted down to −12 eV, or −17 for Ba 5p and Zn 3d. A shell may have gaps between its marks, so its centre is a mean and needn't be a level. Weight in a distant band can pull a mark far out, and the centre too.", "Densities of states are of both spins, and are converged to about 5%, except beside narrow peaks and in dips. Those at the Fermi level are averaged over about 0.1 eV, so beside a steep edge they take in its tail.", "The rest of the states lies in shells that aren't named, such as most elements' outer s, or in no orbital, as between the atoms. Most metals' empty p shells aren't projected on, so their neighbours' counts and shares take in part of that weight.", "The empty d shell of Ba is projected on for the shares, and not for the counts.", "The d shell of Ba is wide enough to take in part of the neighbours' states, so its weight at the Fermi level can be too high.", "These states are calculated without spin–orbit coupling, which would split Au 5d and Ba 5p."], "structure": {"cell": {"a": 5.713, "b": 15.089, "c": 17.162}, "sites": [["Ba", "8h", 0, 0.3738, 0], ["Ba", "16m", 0, 0.1229, 0.1693], ["Au", "8i", 0, 0, 0.3382], ["Zn", "4a", 0, 0, 0]], "relaxed_in": "r²SCAN+rVV10", "starting_structure": "a calculated one from the Alexandria database"}, "values": {"filled_shells": {"Ba 5p": {"electrons_per_atom": 6.0, "centre_eV": -14.38, "lower_mark_eV": -14.7, "upper_mark_eV": -14.1}, "Au 5d": {"electrons_per_atom": 9.8, "centre_eV": -4.54, "lower_mark_eV": -4.7, "upper_mark_eV": -4.4}, "Zn 3d": {"electrons_per_atom": 10.0, "centre_eV": -7.22, "lower_mark_eV": -7.3, "upper_mark_eV": -7.2}}, "states_at_the_fermi_level_per_eV_per_atom": 0.93, "mean_states_per_eV_per_atom_in_ranges_from_the_fermi_level": {"−1.5 to 0 eV": 0.71, "−0.3 to 0 eV": 0.75, "0 to 0.3 eV": 1.01, "0 to 1.5 eV": 1.1}, "shares_at_the_fermi_level_percent": {"Ba 5d": 73, "Au 5d": 2, "the rest": 26}, "states_at_the_fermi_level_per_eV_per_atom_of_its_element": {"Ba 5d": 1.01, "Au 5d": 0.067, "Zn 3d": 0.008}}, "ground_state": {"method": "r²SCAN+rVV10", "program": "our DFT code", "energy_above_hull_meV_per_atom": 0, "magnetic_order": "none"}, "notes_on_the_results": {"notes": ["Within 1.5 eV of the Fermi level the density of states, per eV and atom and averaged over about 0.1 eV, is highest (1.58) at +0.95 eV. Within 1.5 eV of the Fermi level it is lowest (0.13) at the lower end of that range."]}, "run_times": {"this_property": ["Our DFT code, r²SCAN+rVV10 single point with density of states, 2 runs (9 atoms, 7×7×7 k-mesh, 13×13×13 k-mesh for the density of states): 68 to 92 s each on 16 vCPUs (AMD EPYC).", "Of these, the runs added for the analysis of the shells (methods run: r²SCAN+rVV10) used 25 vCPU-minutes.", "Of these, the runs added for the analysis of the Fermi level (methods run: r²SCAN+rVV10) used 18 vCPU-minutes.", "A calculation may also rest on runs that weren't added for it."]}}